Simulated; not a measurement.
{"formula": "Cs2S3", "space_group": "Cmc2_1", "property": "quasiparticle band gap", "method": {"name": "G₀W₀ from r²SCAN, without phonons or spin–orbit coupling, but for the values that name the coupling", "program": "dft", "known_error": "In our tests on 44 semiconductors without heavy atoms, none an oxide, G₀W₀ from r²SCAN missed the measured band gap by 0.15 eV on average, and was more often too wide."}, "notes": ["For the gap with spin–orbit coupling, each band edge is moved as the coupling moves it in r²SCAN.", "Excitons absorb light below this gap: by some tens of meV in a covalent semiconductor, by up to several tenths of an eV in an oxide, and by 1 to 4 eV where molecular ions or separate groups, such as NO₂⁻ or VO₄³⁻, hold them.", "The DFT code gives the quasiparticle levels, and our own scripts extrapolate them in plane waves and k-points and interpolate them onto a denser mesh of k-points.", "Coordinates of k are in the reciprocal axes of the conventional cell."], "caution": "Some of these results are doubtful; see the notes after them.", "structure": {"cell": {"a": 7.619, "b": 11.006, "c": 7.957}, "sites": [["Cs", "4a", 0, 0.0704, 0], ["Cs", "4a", 0, 0.3983, 0.7738], ["S", "4a", 0, 0.2938, 0.3053], ["S", "8b", 0.2204, 0.3346, 0.1599]], "relaxed_in": "r²SCAN+rVV10", "starting_structure": "a measured one from the Crystallography Open Database"}, "values": {"band_gap_eV": 3.39, "gap_type": "indirect, but nearly direct", "valence_top_at": "near k = (0.64, 0, 0)", "conduction_bottom_at": "zone-boundary point k = (0, 1, 0)", "least_direct_gap_eV": 3.44, "least_direct_gap_at": "zone-boundary point k = (0, 1, 0)", "numerical_error_eV": 0.06, "quasiparticle_weight_at_valence_top": 0.77, "quasiparticle_weight_at_conduction_bottom": 0.79, "gap_between_the_same_states_in_r²SCAN_eV": 1.66, "gap_between_the_same_states_with_bare_exchange_eV": 8.7, "band_gap_with_spin_orbit_eV": 3.39, "least_direct_gap_with_spin_orbit_eV": 3.44}, "ground_state": {"method": "r²SCAN+rVV10", "program": "dft", "energy_above_hull_meV_per_atom": 0, "band_gap_eV": 1.62, "magnetic_order": "none"}, "notes_on_the_results": {"notes": ["G₀W₀ starts from r²SCAN without rVV10, whose gap on this structure is 1.66 eV.", "At their nearest, the two edges' k-points lie 0.30 Å⁻¹ apart.", "Other k-points, in another valley or along a flat band, lie so near an edge in energy that whether the gap is direct is too close to tell. Taken at face value, the valence band is 0.03 eV lower at the zone-boundary point k = (0.5, 0.5, 0) than at a point near k = (0.64, 0, 0).", "On 16 k-points, with the screening and the empty bands cut off at 100 eV, G₀W₀'s gap is an unconverged 3.29 eV. Extrapolating the mesh, from 8 and 16 points, changes that by +0.01 eV. Extrapolating the basis, by runs with harder PAW files and cutoffs of up to 260 eV on a coarser mesh, and by a remainder that is fitted to higher cutoffs in small cells, changes it by +0.09 eV. The numerical error is about ±0.06 eV, mostly from the basis.", "G₀W₀ more than doubles r²SCAN's gap, so it depends more than usual on that start. In our tests on 14 such crystals, a start from HSE06 gave 0.1 to 1.3 eV more, with a median of 0.45.", "Spin–orbit coupling changes r²SCAN's gap by under 0.02 eV."]}, "run_times": {"this_property": ["G₀W₀@r²SCAN quasiparticle energies with their ground state, 5 runs (10 atoms): from 15 s (2 k-points, 794 bands, 100 eV screening cutoff) to 96 s (2 k-points, 1,642 bands, 165 eV screening cutoff) on 4 vCPUs (Intel Xeon), summing to 4.9 min.", "G₀W₀@r²SCAN quasiparticle energies with their ground state (10 atoms, 2 k-points, 3,212 bands, 260 eV screening cutoff): 2.0 min on 16 vCPUs (Intel Xeon).", "r²SCAN+rVV10 single point with band energies, 2 runs (10 atoms, 36 k-points): 8 s (bands at 2 k-points) and 15 s (bands at 6 k-points) on 4 vCPUs (Intel Xeon).", "r²SCAN single point, 2 runs (10 atoms): 12 s (36 k-points) and 18 s (128 k-points) on 4 vCPUs (AMD EPYC).", "r²SCAN single point with band energies, 2 runs (10 atoms, 36 k-points): 12 s (bands at 10 k-points) and 24 s (bands at 56 k-points) on 4 vCPUs (AMD EPYC).", "r²SCAN+SOC single point with band energies (10 atoms, 36 k-points, with a search for the band edges over many further k-points): 13 s on 16 vCPUs (Intel Xeon).", "r²SCAN single point with band energies (10 atoms, 36 k-points, bands at 2 k-points): 10 s on 4 vCPUs (Intel Xeon).", "Together these used 61 vCPU-minutes."]}}